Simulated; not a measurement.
{"formula": "YSbO3", "space_group": "R3m", "property": "band gap", "method": {"name": "HSE06, without phonons or spin–orbit coupling, but for the values that name the coupling", "program": "dft", "known_error": "In our tests on crystals other than halides to which it gave 4 to 6 eV, HSE06 missed 14 measured band gaps by 0.4 eV on average, nearly always too narrow, and 28 edges of absorption by as much, either way."}, "notes": ["HSE06's band edges were sought on its k-mesh, at points where the ground state's bands lie at or near their edges, and where its own levels pointed to a narrower gap. So a place that symmetry doesn't fix is usually taken from those bands, and is only rough.", "The change that spin–orbit coupling makes to the gap is from HSE06 made self-consistent with it.", "Coordinates of k are in the reciprocal axes of the conventional cell."], "structure": {"cell": {"a": 6.221, "c": 7.939}, "sites": [["Y", "3a", 0, 0, 0], ["Sb", "3a", 0, 0, 0.3834], ["O", "9b", 0.1884, 0.8116, 0.8962]], "relaxed_in": "r²SCAN", "starting_structure": "a calculated one from the Alexandria database"}, "values": {"band_gap_eV": 4.77, "gap_type": "indirect", "valence_top_at": "near k = (0.33, 0.33, 0.5)", "conduction_bottom_at": "zone-boundary point k = (0.5, 0, 0.5)", "least_direct_gap_eV": 4.9, "least_direct_gap_at": "zone-boundary point k = (0.5, 0, 0.5)", "band_gap_with_spin_orbit_eV": 4.75, "least_direct_gap_with_spin_orbit_eV": 4.89}, "ground_state": {"method": "r²SCAN", "program": "dft", "energy_above_hull_meV_per_atom": 120, "band_gap_eV": 4.0, "band_gap_with_spin_orbit_eV": 3.98, "magnetic_order": "none"}, "run_times": {"this_property": ["HSE06 single point with band energies, 2 runs (5 atoms, 54 k-points): 10 s (bands at 3 k-points) and 10 s (bands at 2 k-points) on 16 vCPUs (AMD EPYC).", "HSE06+SOC single point with band energies (5 atoms, 54 k-points, bands at 2 k-points): 44 s on 16 vCPUs (AMD EPYC).", "Together these used 17 vCPU-minutes."]}}